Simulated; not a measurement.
{"formula": "Sr2AgAl4Si3", "space_group": "P-4m2", "property": "Bader charges", "method": {"name": "r²SCAN, with Bader's analysis of the density", "program": "our DFT code", "known_error": "In our tests on over 100 crystals, our DFT code's and VASP's mean charges of an element differed by 0.01 e in the median, and by about 0.3 e at most, in perchlorates, where our DFT code's match a calculation with all the electrons."}, "notes": ["Sites are numbered by element in the order of the structure's list, and are given only where an element's atoms differ by 0.05 e or more.", "A Bader charge is not an oxidation state: in a salt it's usually smaller, and in an alloy it also counts how the atoms share the space.", "Our own script averages the atoms' charges, and gives any maximum of the density on a bond between two like atoms of a non-metal or metalloid to those atoms.", "Electrons between the atoms, as in an electride, count as an atom's unless the density has a maximum there."], "values": {"mean_charges_e": {"Sr": 1.36, "Ag": -1.5, "Al": 1.36, "Si": -2.21}, "charges_of_unlike_sites_e": {"Si1": -1.69, "Si2": -2.47}, "mean_basin_volumes_Å3": {"Sr": 19.0, "Ag": 27.4, "Al": 11.3, "Si": 32.4}}, "structure": {"cell": {"a": 4.491, "c": 10.304}, "sites": [["Sr", "2g", 0, 0.5, 0.2448], ["Ag", "1a", 0, 0, 0], ["Al", "1c", 0.5, 0.5, 0.5], ["Al", "1d", 0, 0, 0.5], ["Al", "2g", 0, 0.5, 0.873], ["Si", "1b", 0.5, 0.5, 0], ["Si", "2g", 0, 0.5, 0.6247]], "relaxed_in": "r²SCAN", "starting_structure": "a calculated one from the Alexandria database"}, "ground_state": {"method": "r²SCAN", "program": "our DFT code", "energy_above_hull_meV_per_atom": 101, "magnetic_order": "none"}, "run_times": {"this_property": ["Our DFT code, r²SCAN single point with Bader charges (10 atoms, 432 k-points): 33 s on 4 vCPUs (AMD EPYC)."]}}